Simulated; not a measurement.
{"formula": "C24H24N2O12", "space_group": "P-1", "property": "orbital make-up of the electronic states", "method": {"name": "r²SCAN+rVV10, with Löwdin's projections of the states", "program": "our DFT code", "known_error": "In our tests on 61 crystals, our DFT code and VASP agreed within 0.05 eV on a centre and 1 point on a share nine times in ten, but another choice of orbitals often changes a share by 10 to 60% of itself, and typically moves a centre by 0.1 eV, or by 0.3 for an early metal's d and 0.7 for a metal's p."}, "notes": ["Our DFT code projects the states on free atoms' orbitals, made orthogonal by Löwdin's method, and our own script averages over energy, so counts and shares are approximate.", "A shell's centre is the mean energy of the middle 80% of its filled states, over all its element's atoms, and its marks are the means around their 10% and 90% points. Its count includes its share of the bonds, so a formally empty shell has one too.", "Energies are from the valence-band top, and states are counted down to −12 eV. A shell may have gaps between its marks, so its centre is a mean and needn't be a level. Weight in a distant band can pull a mark far out, and the centre too.", "The shares of the highest filled and the lowest empty state are means over any states that are degenerate with them. Those within 0.3 eV can differ, since a flatter band nearby can outweigh that state.", "The rest of the states lies in shells that aren't named, such as most elements' outer s, or in no orbital, as between the atoms."], "caution": "Some of these results are doubtful; see the notes after them.", "structure": {"cell": {"a": 7.356, "b": 8.595, "c": 8.789, "alpha": 81.16, "beta": 73.56, "gamma": 80.25}, "sites": [["C", "2i", -0.001, 0.2424, 0.164], ["C", "2i", 0.0478, 0.2065, 0.0079], ["C", "2i", 0.0797, 0.3619, 0.2032], ["C", "2i", 0.1811, 0.2871, 0.8897], ["C", "2i", 0.2128, 0.4432, 0.0843], ["C", "2i", 0.236, 0.2447, 0.7239], ["C", "2i", 0.263, 0.4057, 0.9283], ["C", "2i", 0.26, 0.9617, 0.3478], ["C", "2i", 0.3297, 0.9269, 0.1927], ["C", "2i", 0.4448, 0.1693, 0.2958], ["C", "2i", 0.4621, 0.0169, 0.0836], ["C", "2i", 0.4814, 0.8593, 0.8613], ["H", "2i", -0.0186, 0.1173, 0.9768], ["H", "2i", 0.0776, 0.6347, 0.5769], ["H", "2i", 0.1368, 0.9381, 0.737], ["H", "2i", 0.1588, 0.8957, 0.4372], ["H", "2i", 0.2638, 0.5579, 0.239], ["H", "2i", 0.2571, 0.1087, 0.5168], ["H", "2i", 0.2788, 0.8296, 0.1595], ["H", "2i", 0.3107, 0.4857, 0.4866], ["H", "2i", 0.3669, 0.4686, 0.8381], ["H", "2i", 0.4196, 0.63, 0.4042], ["H", "2i", 0.3834, 0.7818, 0.9386], ["H", "2i", 0.4824, 0.2623, 0.3465], ["O", "2i", 0.0412, 0.4008, 0.3527], ["O", "2i", 0.127, 0.8317, 0.7135], ["O", "2i", 0.1584, 0.1347, 0.6943], ["O", "2i", 0.2933, 0.5567, 0.1222], ["O", "2i", 0.2967, 0.5896, 0.4237], ["O", "2i", 0.358, 0.3155, 0.6163], ["N", "2i", 0.3186, 0.0808, 0.3959]], "relaxed_in": "r²SCAN+rVV10", "starting_structure": "a measured one from the Crystallography Open Database"}, "values": {"filled_shells": {"C 2p": {"electrons_per_atom": 2.5, "centre_eV": -5.7, "lower_mark_eV": -9.9, "upper_mark_eV": -1.5}, "H 1s": {"electrons_per_atom": 0.5, "centre_eV": -7.31, "lower_mark_eV": -10.6, "upper_mark_eV": -4.3}, "O 2p": {"electrons_per_atom": 4.8, "centre_eV": -4.66, "lower_mark_eV": -9.2, "upper_mark_eV": -1.6}, "N 2p": {"electrons_per_atom": 3.0, "centre_eV": -6.85, "lower_mark_eV": -10.3, "upper_mark_eV": -3.0}}, "shares_within_0.3_eV_of_the_valence_band_top_percent": {"C 2p": 61, "O 2p": 37, "N 2p": 1, "the rest": 2}, "shares_within_0.3_eV_of_the_conduction_band_bottom_percent": {"C 2p": 73, "N 2p": 23, "O 2p": 1, "the rest": 3}, "shares_of_the_highest_filled_state_percent": {"C 2p": 60, "O 2p": 38, "the rest": 2}, "shares_of_the_lowest_empty_state_percent": {"C 2p": 72, "N 2p": 23, "O 2p": 2, "the rest": 3}}, "ground_state": {"method": "r²SCAN+rVV10", "program": "our DFT code", "energy_above_hull_meV_per_atom": 185, "magnetic_order": "none"}, "notes_on_the_results": {"notes": ["What a shell has below the lowest energy that is counted, as in the 2s bands of N, O and F, is left out, so its count can be short. That limit may run through a band here, so the marks and centres of H 1s and N 2p may depend on it.", "The remaining notes are on the crystal's structure and ground state.", "Its volume ends 7% smaller than in the measured structure from which it began. The calculation leaves out thermal and zero-point expansion.", "In our tests on crystals of molecules, so narrow a gap in r²SCAN+rVV10 was typically 25 to 40% narrower than HSE06's, which may itself be too narrow."]}, "run_times": {"this_property": ["Our DFT code, r²SCAN+rVV10 single point with density of states (62 atoms, 36 k-points, 392-point k-mesh for the density of states): 2.1 min on 16 vCPUs (AMD EPYC)."]}}